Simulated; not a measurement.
{"formula": "Ac6SbO12", "space_group": "R-3", "property": "magnetic ground state among collinear orders", "method": {"name": "r²SCAN", "program": "dft", "known_error": "On oxides and halides that come out as metals without a U in our tests, it told rightly whether a magnet has a net moment or is an antiferromagnet in 25 of 44, and gave moments to 32 of 38 that have no magnetic order."}, "notes": ["The moments are spins alone, and a site's is that within a sphere whose radius is about 0.4 of its atom's shortest bond.", "A label such as O1 counts that element's sites, in the structure's order.", "The values with spin–orbit coupling rest on a further run, with no atom moved and the spins started along c. All the others leave it out.", "r²SCAN can give a metal moments that are too large, or that the real one lacks, and can choose the wrong order."], "caution": "Some of these results are doubtful; see the notes after them.", "values": {"magnetic_order": "ferromagnetic", "kind_of_order_is_decided_in_this_method": true, "net_moment_μB_per_formula_unit": 1.0, "magnetisation_T": 0.035, "site_moments_μB": {"O1": 0.14}, "spin_polarisation_at_fermi_level_percent": -94, "whole_band_gap_of_the_insulating_spin_eV": 3.8, "with_spin_orbit": {"net_spin_moment_μB_per_formula_unit": 0.78}, "without_it_on_the_same_k_points": {"net_spin_moment_μB_per_formula_unit": 1.0}, "list_of_orders": [{"order": "parallel spins", "energy_meV_per_magnetic_atom": 0}, {"order": "no moments", "energy_meV_per_magnetic_atom": 7.5}]}, "structure": {"cell": {"a": 10.685, "c": 10.239}, "sites": [["Ac", "18f", 0.0523, 0.2576, 0.6551], ["Sb", "3a", 0, 0, 0], ["O", "18f", 0.0405, 0.229, 0.4061], ["O", "18f", 0.0419, 0.1787, 0.8948]], "relaxed_in": "r²SCAN", "starting_structure": "a calculated one from the Alexandria database"}, "ground_state": {"method": "r²SCAN", "program": "dft", "energy_above_hull_meV_per_atom": 56}, "notes_on_the_results": {"notes": ["By their coarse meshes of k-points, the list's energies can be several meV off.", "The polarisation is averaged over about 0.1 eV, and is negative since it favours the minority spin.", "This is the lowest state found from seven collinear starts. The list's distances and energies, per magnetic atom, are from rougher runs with fewer k-points, on the structure relaxed from parallel spins. With the two compared states relaxed and with the full k-points, the best other state lies 6.9 meV per magnetic atom higher. The atoms that count as magnetic here are half of the O.", "The ground state's Fermi level lies less than 0.1 eV below a gap of about 3.6 eV, with 1 hole between them for every 19 atoms. It is a half-metal, with its gap in the majority spin. The polarisation's average reaches an edge of that gap, so the polarisation isn't a half-metal's 100% in the other spin, and the crystal may only be near one. The crystal's carriers and moments are those of holes in its anions' p bands. A functional without exact exchange spreads such holes too far, and so can a hybrid on the same symmetric structure. A real crystal would probably trap them, on single anions or in bonds between two, and not be a magnetic metal."]}}